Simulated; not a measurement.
{"formula": "C10H12N2O6SZn", "space_group": "C2/c", "property": "band gap", "method": {"name": "HSE06, without phonons or spin–orbit coupling, but for the values that name the coupling", "program": "dft", "known_error": "In our tests on 150 semiconductors to which it gave 1 to 4 eV, HSE06 missed the measured gap by 0.3 eV on average, and was up to about 1 eV too narrow in ionic ones."}, "notes": ["HSE06's band edges were sought on its k-mesh, at points where the ground state's bands lie at or near their edges, and where its own levels pointed to a narrower gap. So a place that symmetry doesn't fix is usually taken from those bands, and is only rough.", "Coordinates of k are in the reciprocal axes of the conventional cell."], "structure": {"cell": {"a": 15.142, "b": 12.583, "c": 6.641, "beta": 104.01}, "sites": [["N", "8f", 0.0896, 0.1452, 0.2775], ["H", "8f", 0.069, 0.1212, 0.7697], ["H", "8f", 0.0979, 0.3963, 0.1046], ["H", "8f", 0.0896, 0.4552, 0.3042], ["H", "8f", 0.2069, 0.2322, 0.3148], ["H", "8f", 0.1922, 0.4264, 0.6557], ["H", "8f", 0.2362, 0.1071, 0.8256], ["Zn", "4e", 0, 0.2738, 0.25], ["C", "8f", 0.05, 0.0491, 0.2657], ["C", "8f", 0.1013, 0.044, 0.7824], ["C", "8f", 0.1797, 0.1522, 0.3064], ["C", "8f", 0.1948, 0.0361, 0.8126], ["C", "8f", 0.2353, 0.0636, 0.3246], ["O", "8f", 0.0266, 0.2772, 0.5922], ["O", "8f", 0.078, 0.4134, 0.8539], ["O", "8f", 0.1009, 0.3841, 0.2538], ["S", "4e", 0, 0.6554, 0.25]], "relaxed_in": "r²SCAN+rVV10", "starting_structure": "a measured one from the Crystallography Open Database"}, "values": {"band_gap_eV": 3.94, "gap_type": "indirect, but nearly direct", "valence_top_at": "zone-boundary point k = (1, 0, 0)", "conduction_bottom_at": "near k = (1.01, 0.01, −0.23)", "least_direct_gap_eV": 3.95, "least_direct_gap_at": "zone-boundary point k = (1, 0, 0)", "band_gap_with_spin_orbit_eV": 3.94}, "ground_state": {"method": "r²SCAN+rVV10", "program": "dft", "energy_above_hull_meV_per_atom": 180, "band_gap_eV": 3.25, "magnetic_order": "none"}, "notes_on_the_results": {"notes": ["At their nearest, the two edges' k-points lie 0.23 Å⁻¹ apart.", "Spin–orbit coupling doesn't change the gap in r²SCAN on this structure, and so is taken not to change HSE06's."]}, "run_times": {"this_property": ["HSE06 single point with band energies (64 atoms, 12 k-points, bands at 4 k-points): 45 s on 16 vCPUs (AMD EPYC).", "r²SCAN single point, 2 runs (64 atoms): 9 s (18 k-points) and 16 s (75 k-points) on 16 vCPUs (AMD EPYC).", "r²SCAN single point with band energies, 3 runs (64 atoms, 18 k-points): from 11 s (bands at 9 k-points) to 29 s (bands at 68 k-points) on 16 vCPUs (AMD EPYC), summing to 58 s.", "r²SCAN+SOC single point with band energies (64 atoms, 18 k-points, with a search for the band edges over many further k-points): 40 s on 16 vCPUs (AMD EPYC).", "Together these used 45 vCPU-minutes.", "Of these, the runs added for a study of the band edges with spin–orbit coupling (methods run: r²SCAN, r²SCAN+SOC) used 33 vCPU-minutes.", "A calculation may also rest on runs that weren't added for it."]}}